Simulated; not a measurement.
{"formula": "BaCuF6", "space_group": "R-3m", "property": "vacancy", "of": {"defect": "Cu vacancy", "charge": 0}, "method": {"name": "r²SCAN supercell, relaxed in a fixed cell", "program": "dft", "known_error": "In 25 pure metals the vacancy's energy was 0.3 eV from the measured one on average and up to 1.1 eV off; no alloy or metallic compound was checked, and of magnetic compounds only two oxides, whose O vacancies were 0.3 and 0.9 eV too high."}, "notes": ["It is in a ferromagnetic supercell of 64 atoms that repeats every 9.7 Å.", "In the compound the chemical potential of Cu is at most its element's, and wherever it is lower, the vacancy costs less by as much.", "The remaining notes are on the crystal's structure and ground state.", "Without a U, r²SCAN can turn an insulating oxide or halide with moments into a metal.", "r²SCAN can give a metal moments that are too large, or that the real one lacks, and can choose the wrong order."], "caution": "Some of these results are doubtful; see the notes after them.", "values": {"formation_energy_with_its_atom_put_in_its_element_eV": 10.21, "the_same_with_no_atom_moved_eV": 10.45, "element_as": "fcc Cu (space group Fm-3m)", "change_of_net_moment_muB": 6.4}, "structure": {"cell": {"a": 7.373, "c": 6.968}, "sites": [["Ba", "3a", 0, 0, 0], ["Cu", "3b", 0, 0, 0.5], ["F", "18h", 0.114, 0.886, 0.6572]], "relaxed_in": "r²SCAN", "starting_structure": "a calculated one, made by putting other elements into a structure from the Materials Project or the Crystallography Open Database and relaxing it with the learned potential PET-OMat"}, "ground_state": {"method": "r²SCAN", "program": "dft", "energy_above_hull_meV_per_atom": 11, "magnetic_order": "ferromagnetic", "kind_of_order_is_decided_in_this_method": false}, "notes_on_the_results": {"notes": ["Another defect let the crystal relax to a form that is 7 meV per atom lower, so the crystal may be unstable, though in a metal so small a gain may come from the sampling of k-points.", "Relaxing moves the nearest atoms: 6 F by 0.24 Å outwards.", "The vacancy is set against the supercell relaxed without it, which lies 0.13 eV under the undistorted crystal. A learned potential (PET-OMat) finds the crystal itself ready to distort, as DFT does, so DFT started from the undistorted crystal. Other minima weren't looked for, and one may be lower.", "The remaining notes are on the crystal's structure and ground state.", "The magnetic order is undecided, since the lowest states are too close to rank with confidence.", "The Cu ions lie on a symmetry axis and, by a rough count from the net moment, may have their d level partly filled. Uniform strains that split it led to no clearly lower state, but no run started from a Jahn–Teller distortion that alternates from ion to ion. So r²SCAN could have missed a gap that needs such a distortion, or an order of the orbitals or charges."]}, "run_times": {"this_property": ["The learned potential PET-OMat, relaxations of a supercell with a vacancy (63 atoms, 1 defect position): 88 s on 16 vCPUs (AMD EPYC).", "r²SCAN relaxation in a fixed cell, 2 runs (3×3×3 k-mesh, spin-polarised): 76 s (64 atoms, 9 steps) and 81 s (63 atoms, 11 steps) on 16 vCPUs (AMD EPYC).", "r²SCAN single point, 5 runs (spin-polarised): from 10 s (8 atoms, 1,280 k-points) to 2.4 min (63 atoms, 160 k-points) on 16 vCPUs (AMD EPYC), summing to 5.9 min.", "r²SCAN single point (8 atoms, 6×6×6 k-mesh, spin-polarised): 8 s on 4 vCPUs (AMD EPYC).", "Together these used 2.7 vCPU-hours.", "Its runs, timed or not, include those on the perfect crystal, but not any shared ones behind its element's energy."]}}